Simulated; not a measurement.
{"formula": "AlN", "space_group": "R3m", "property": "refractive index and optical absorption", "method": {"name": "r²SCAN by independent particles, moved to HSE06's gap, without excitons, local fields, phonons or spin–orbit coupling", "program": "dft", "known_error": "In our tests on 54 crystals with direct gaps over 1.2 eV, it missed the refractive index measured below the gap by 3% on average, while Abbe numbers were about a quarter too high, and absorption near the edge was often only half the measured."}, "notes": ["The remaining notes are on the crystal's structure and ground state.", "The gap in r²SCAN is typically 20 to 30% too narrow, by our tests."], "caution": "The crystal's structure or ground state is in some doubt; see the notes after the results.", "structure": {"cell": {"a": 3.096, "c": 37.681}, "sites": [["Al", "3a", 0, 0, 0], ["Al", "3a", 0, 0, 0.1332], ["Al", "3a", 0, 0, 0.2664], ["Al", "3a", 0, 0, 0.5329], ["Al", "3a", 0, 0, 0.733], ["N", "3a", 0, 0, 0.0828], ["N", "3a", 0, 0, 0.216], ["N", "3a", 0, 0, 0.4828], ["N", "3a", 0, 0, 0.6829], ["N", "3a", 0, 0, 0.9496]], "relaxed_in": "r²SCAN", "starting_structure": "a calculated one from the Open Quantum Materials Database"}, "values": {"refractive_index_at_long_wavelengths": 2.0, "electronic_permittivity": 4.01, "refractive_index_at_589_nm": 2.04, "refractive_index_at_589_nm_by_polarisation": {"across c": 2.03, "along c": 2.05}, "birefringence_at_long_wavelengths": 0.016, "birefringence_at_589_nm": 0.018, "abbe_number": 42, "onset_of_direct_absorption_at_1_per_μm_eV": 5.62, "onset_above_band_gap_eV": 0.51, "onset_of_direct_absorption_at_10_per_μm_eV": 6.23, "direct_absorption_at_589_nm_per_μm": 0, "efficiency_of_an_ideal_solar_cell_0.5_μm_thick_by_direct_absorption_percent": 0.0}, "measured": ["Measured on AlN (P63mc): electronic permittivity 4.6.", "Measured on AlN (P63mc): refractive index 2.15 (at 413.3 nm).", "Measured on AlN (P63mc): refractive index 2.2 (at 400 nm, in the basal plane, 300 K).", "Measured on AlN (hexagonal, P63mc): refractive index 2.2 (single crystal, at 589 nm, along c).", "Measured on AlN (wurtzite, P63mc): refractive index 2.15 (300 K, infrared).", "Measured on AlN (P63mc): refractive index 2.168 (at 500 nm, in the basal plane, 298 K).", "Measured on AlN (P63mc): refractive index 2.15 (infrared).", "Measured on AlN (P63mc): refractive index 2.2 (at 589 nm, along c)."], "ground_state": {"method": "r²SCAN", "program": "dft", "energy_above_hull_meV_per_atom": 16, "magnetic_order": "none"}, "notes_on_the_results": {"notes": ["Every transition is moved up by 0.71 eV, which makes the least direct gap 5.56 eV, as in HSE06. The band gap in HSE06 is 5.10 eV, and without phonons nothing is absorbed between the two.", "The transition across r²SCAN's least direct gap, at Γ, is allowed: its Kane energy 2|p|²/m is 4.72 eV, as a mean over polarisations (0.00 across c and 14 along c). Another strong transition lies only 0.07 eV higher, and isn't counted.", "The polarisations' onsets lie close together: their spread, from where one reaches 1 per μm to where all do, is 0.07 eV.", "Up to 13 eV, the mean ε₂, smoothed by 0.1 eV, has peaks of 7.0 at 9.0 eV and 5.8 at 11.2 eV.", "The onsets share the error of HSE06's gap. In our tests on crystals other than halides to which it gave 4 to 6 eV, HSE06 missed 14 measured band gaps by 0.4 eV on average, nearly always too narrow, and 28 edges of absorption by as much, either way.", "The remaining notes are on the crystal's structure and ground state.", "The crystal lies 16 meV per atom above another structure of this formula, a measured one (COD 9008860) in space group P6_3mc."]}, "run_times": {"this_property": ["HSE06 single point with band energies (10 atoms, 64 k-points, bands at 3 k-points): 11 s on 16 vCPUs (AMD EPYC).", "r²SCAN single point with independent-particle optics, 2 runs (10 atoms, 196 k-points): 7 s (1 k-point for the optics, 18 empty bands) and 45 s (26 empty bands, k·p interpolation between the k-points) on 4 vCPUs (AMD EPYC).", "Together these used 6.4 vCPU-minutes."]}}